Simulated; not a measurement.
{"material": "amorphous SiO₂/largely crystalline HfO₂ with an oxide layer of 75% Al and 25% Gd", "family": "dipole layers between amorphous silica and largely crystalline hafnia", "design": {"dopant": "Al", "codopant": "Gd", "share": 25}, "added_cations_1e14_per_cm2": {"Al": 5.44, "Gd": 1.81}, "method": "Learned potentials made this structure. NEP89 quenched the two films, and PET-MAD relaxed them, and then, with every mass set to 25 u, melted the middle of the stack at 5000 K, held it at 3200 K for 4.5 ps, cooled it to 1400 K in 9 ps and then to 100 K, and relaxed it. r²SCAN in VASP at 420 eV (PAW, Γ point, dipole correction) then relaxed it for up to 12 steps, towards 0.12 eV/Å. Atoms tagged 0 stayed where the potentials put them, and those tagged 2 moved as one body. A threshold shift is the vacuum step of a blank, which is the same stack with a layer of HfO₂, less this stack's. The learned potential is poor for open 4f shells, so it melted Y in place of Gd, and only the DFT relaxation tells the two apart. There Gd is trivalent, with its 4f electrons held in the core, so their levels are left out of the gap. Our DFT code has no PAW file of Eu, Gd or Yb with 4f in the core, so VASP calculated these cells. The undoped ones are our DFT code's.", "check_against_measurements": {"summary": "This method missed its check against measured shifts twice. At first, against the stack with no layer, only three of La, Al, Y, Mg and Sc had the right sign, where four were asked. The blank was brought in after that, and Ti, Ta, Sr and three lanthanides were tried, the last with Y standing in for them in the melt. Differences between layers were then 0.32 V off (root mean square), where 0.25 was allowed and predicting no change gives 0.44. Against the blank, ten of the 11 shifts were too negative, and two of the three measured as positive weren't reproduced. The most negative shift was about twice the largest reported for it, and for the four new elements with negative measured shifts, differences were no better than predicting none. So the check supports a large change's direction, and not its size. Most measured doses are unknown, and two values are inferred from abstracts. The other elements, and the gap, thickness and energy, are unchecked.", "properties": {"threshold shift": {"bar": "missed, with differences between layers 0.32 V off, where 0.25 was allowed and predicting no change gives 0.44, and two of three measured positive shifts not reproduced", "least_change_taken_as_resolved": "0.75 V"}}}, "limits": "There is no silicon channel, gate metal or fixed charge, and the layer was put at the interface by hand. The potentials have no explicit long-range electrostatics. PET-MAD's energies favour large dipoles more than r²SCAN's do, so it probably exaggerates differences between layers. The slab's free faces can set its gap. The melt's height is fixed by an assumed volume for each oxide, which the added thickness mostly repeats.", "zero_of_the_shifts": "The blank only adds HfO₂ to HfO₂, which should shift nothing, yet its vacuum step lies 0.26 ± 0.05 V from that of the stack with no layer, for an unknown cause. So the zero of these shifts is unsure by about that much, and those from the blank were mostly more negative than the measured ones. This layer's mean shift is negative from the blank and positive from the stack with no layer, so the calculation doesn't show which way it moves a threshold.", "cells": 127, "threshold_shift_V": {"mean": -0.094, "standard_error": 0.076}, "added_thickness_angstrom": {"mean": 2.141, "standard_error": 0.021}, "slab_gap_r2SCAN_plus_HSE06_opening_eV": {"mean": 4.996, "standard_error": 0.05}, "energy_per_cation_from_crystalline_oxide_eV": {"mean": 0.272, "standard_error": 0.032}, "single_cells_shifts_V": [0.3, -1.46, -0.83, 0.25, -0.0, 0.09, 0.32, 0.93, 0.34, -1.28, -1.93, -0.82, 0.18, -0.63, 1.22, -0.04, 0.26, -0.97, 0.55, 2.0, -1.76, 0.59, -0.24, 0.56, -0.02, 0.8, -0.53, -1.58, 0.77, 0.63, 0.21, -0.92, -0.14, 0.4, 1.72, -0.76, -0.93, -0.02, -0.63, 0.34, -0.88, 0.59, 0.04, -0.19, 1.54, -0.53, 0.76, 0.3, -0.87, 0.8, 1.21, -0.75, 0.01, 1.0, 0.22, 0.61, -0.56, -0.04, 0.01, -1.21, 0.65, -0.91, -0.53, 0.28, -0.57, -0.07, -0.42, 0.43, -1.59, 1.5, 0.36, 1.6, -0.11, -0.0, -0.15, -0.75, 0.01, -0.87, -0.76, -0.77, -0.22, -0.32, -0.16, -1.39, -0.53, -2.45, -0.29, 0.64, 1.52, -0.58, -0.04, -0.01, -1.02, -0.25, 0.26, -1.19, 1.11, -0.49, -0.27, -0.91, -1.39, 0.17, 0.62, 0.22, -0.27, 1.21, 0.9, 0.64, 0.08, 0.06, -0.87, -0.24, -0.97, 1.59, 0.47, -0.29, -1.71, -1.2, 1.01, 0.89, -0.76, 1.05, -1.75, 0.22, 0.4, -0.57, -1.23], "report": "Means over 127 cells, each ± its standard error. Learned potentials melted, quenched and relaxed them, and r²SCAN relaxed their middles further.\nLeft out: 1 because the gap was under 0.2 eV.\nThreshold shift from the blank: −0.09 ± 0.08 V. Single cells scatter by 0.86 V, with quartiles of −0.76, −0.04 and +0.45 V.\nThat is a dipole of −0.03 ± 0.03 D for each added cation, counted positive where the hafnia's side is positive.\nFrom the stack with no layer, the shift would be +0.17 ± 0.08 V. The check against measurements didn't settle which zero is better. The two zeros give opposite signs here.\nFormal ionic charges on the same atoms, with no electronic screening, would give −0.37 ± 0.27 V from the blank.\nMeasured with Al alone, in other stacks: +40 mV for each 10¹⁴/cm² (Suarez-Segovia et al., IEEE Electron Device Letters), and +0.12 V for 0.56 nm of its oxide (Zheng et al., IEEE Transactions on Electron Devices, 2022).\nMeasured with Gd alone, in other stacks: about −0.35 V from a cap of unknown dose, though +0.11 V without the gate's silicon overlayer (Caraveo-Frescas et al., Applied Physics Letters, 2012).\nAl: effective coordination number 4.1, with Al–O bonds of 1.79 Å. Of its oxygens, 40% also bind Si and 58% Hf. Its depths have a standard deviation of 1.8 Å.\nGd: effective coordination number 5.0, with Gd–O bonds of 2.28 Å. Of its oxygens, 46% also bind Si and 54% Hf. Its depths have a standard deviation of 1.8 Å.\nAgainst the stack with no layer, Si–O–Si bridges change by −2.2 ± 0.2 a cell, and oxygens on just one Si by +4.5 ± 0.4. Against the blank, whose HfO₂ itself opens about two bridges, they change by −0.1 ± 0.2 and +0.4 ± 0.4.\nThickness added to the stack with no layer: +2.14 ± 0.02 Å. The melt was held 2.14 Å taller, by an assumed 29.4 Å³ for each added cation with its oxygen, so this thickness mostly repeats an input.\nGap of the whole slab: 5.00 ± 0.05 eV, against 5.09 in the blank. It is r²SCAN's mean of 3.92 eV, plus the 1.08 eV that HSE06 adds in 4 of the cells.\nIn r²SCAN the highest filled state lies 95% on O, with 26% in the two unmelted outer layers. In r²SCAN the lowest empty state lies 76% on Hf, 18% on O, with 67% in the two unmelted outer layers. A state's shares are of its weight inside VASP's PAW spheres, and another division would give other shares.\nEnergy to take in a cation from Al₂O₃ (space group 167, relaxed in r²SCAN in VASP) and Gd₂O₃ (space group 206, relaxed in r²SCAN in VASP): +0.27 ± 0.03 eV. It includes what the fast quench leaves in the glass.\nThe learned potential is poor for open 4f shells, so it melted Y in place of Gd, and only the DFT relaxation tells the two apart. The undoped ones are our DFT code's.\nr²SCAN's root mean square force on the melted atoms was 0.24 eV/Å before it relaxed them. The largest force left in a cell has a median of 0.10 eV/Å, and is at most 1.29.", "run_times": ["melt and quench of 2 cells with the learned potential PET-MAD, 64 runs (164 atoms): 2,095 to 5,584 s each on 4 vCPUs (AMD EPYC, Intel Xeon).", "r²SCAN relaxation in VASP, 128 runs (164 atoms): 663 to 18,390 s each on 16 vCPUs (AMD EPYC, Intel Xeon).", "HSE06 single point in VASP, 4 runs (164 atoms): 1,049 to 1,639 s each on 16 vCPUs (AMD EPYC, Intel Xeon)."]}